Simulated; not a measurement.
{"formula": "TiNbRu2", "space_group": "P4/mmm", "property": "orbital make-up of the electronic states", "method": {"name": "r²SCAN, with Löwdin's projections of the states", "program": "our DFT code", "known_error": "In our tests on 61 crystals, our DFT code and VASP agreed within 0.05 eV on a centre and 1 point on a share nine times in ten, but another choice of orbitals often changes a share by 10 to 60% of itself, and typically moves a centre by 0.1 eV, or by 0.3 for an early metal's d and 0.7 for a metal's p."}, "notes": ["Our DFT code projects the states on free atoms' orbitals, made orthogonal by Löwdin's method, and our own script averages over energy, so counts and shares are approximate.", "A shell's centre is the mean energy of the middle 80% of its filled states, over all its element's atoms, and its marks are the means around their 10% and 90% points. Its count includes its share of the bonds, so a formally empty shell has one too.", "Energies are from the Fermi level, and states are counted down to −12 eV, or −17 for Ti 3d and Nb 4d. A shell may have gaps between its marks, so its centre is a mean and needn't be a level. Weight in a distant band can pull a mark far out, and the centre too.", "Densities of states are of both spins, and are converged to about 5%, except beside narrow peaks and in dips. Those at the Fermi level are averaged over about 0.1 eV, so beside a steep edge they take in its tail.", "The rest of the states lies in shells that aren't named, such as most elements' outer s, or in no orbital, as between the atoms. Most metals' empty p shells aren't projected on, so their neighbours' counts and shares take in part of that weight."], "structure": {"cell": {"a": 3.083, "c": 6.329}, "sites": [["Ti", "1a", 0, 0, 0], ["Nb", "1b", 0, 0, 0.5], ["Ru", "2h", 0.5, 0.5, 0.2368]], "relaxed_in": "r²SCAN", "starting_structure": "a calculated one from the Alexandria database"}, "values": {"filled_shells": {"Ti 3d": {"electrons_per_atom": 2.7, "centre_eV": -3.12, "lower_mark_eV": -5.0, "upper_mark_eV": -1.2}, "Nb 4d": {"electrons_per_atom": 4.1, "centre_eV": -3.29, "lower_mark_eV": -5.2, "upper_mark_eV": -0.7}, "Ru 4d": {"electrons_per_atom": 7.3, "centre_eV": -3.42, "lower_mark_eV": -5.0, "upper_mark_eV": -1.8}}, "states_at_the_fermi_level_per_eV_per_atom": 0.71, "mean_states_per_eV_per_atom_in_ranges_from_the_fermi_level": {"−1.5 to 0 eV": 0.37, "−0.3 to 0 eV": 0.49, "0 to 0.3 eV": 0.99, "0 to 1.5 eV": 1.6}, "shares_at_the_fermi_level_percent": {"Nb 4d": 44, "Ru 4d": 35, "Ti 3d": 11, "the rest": 9}, "states_at_the_fermi_level_per_eV_per_atom_of_its_element": {"Ti 3d": 0.32, "Nb 4d": 1.25, "Ru 4d": 0.5}}, "ground_state": {"method": "r²SCAN", "program": "our DFT code", "energy_above_hull_meV_per_atom": 29, "magnetic_order": "none"}, "notes_on_the_results": {"notes": ["Within 1.5 eV of the Fermi level the density of states, per eV and atom and averaged over about 0.1 eV, is highest (2.10) at +0.80 eV. Within 1.5 eV of the Fermi level it is lowest (0.25) at −0.70 eV."]}, "run_times": {"this_property": ["Our DFT code, r²SCAN single point with density of states (4 atoms, 864 k-points, 4,851-point k-mesh for the density of states): 18 s on 4 vCPUs (AMD EPYC)."]}}